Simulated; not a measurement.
{"formula": "Ti2Ta", "space_group": "P-1", "property": "electric field gradients and quadrupole couplings", "method": {"name": "r²SCAN", "program": "dft", "known_error": "In our tests on 74 crystals, none a known magnet or with a U, 83 quadrupole couplings lay typically 10% from the measured ones, but small ones can be far off, and in four salts with nearly degenerate d orbitals Fe's Mössbauer splittings were mostly 1.6 to 3 times too large."}, "notes": ["The gradients are for atoms at rest. Vzz is the tensor's principal value of largest size. A coupling is the size of eQVzz/h, for the isotope's tabulated quadrupole moment Q (Stone, IAEA, INDC(NDS)-0833, 2021). A site's number counts its element's sites in the structure's order.", "Spin–orbit coupling is left out, which can move the gradients at and beside Ta. In our tests it moved some heavy elements' by next to nothing, and Bi's in Bi₂Se₃ by over half.", "The gradients are those of the magnetic state, whose order, uneven filling of the orbitals or slight distortion can give a site a gradient or an asymmetry that the structure's symmetry forbids. Where it makes a site's atoms differ, the largest is given. An NQR line leaves out the hyperfine field of that order, which would split it."], "caution": "Some of these results are doubtful; see the notes after them.", "values": {"sites": {"Ti1": {"Vzz_1e21_V_per_m2": -1.5, "asymmetry": 0.62, "Vzz_axis": "along its bonds to Ta and Ti", "isotope": "49Ti", "quadrupole_coupling_size_MHz": 8.95, "highest_NQR_line_MHz": 1.84}, "Ti2": {"Vzz_1e21_V_per_m2": 2.32, "asymmetry": 0.66, "Vzz_axis": "towards a neighbouring Ti", "isotope": "49Ti", "quadrupole_coupling_size_MHz": 13.8, "highest_NQR_line_MHz": 2.83}, "Ta": {"Vzz_1e21_V_per_m2": 7.78, "asymmetry": 0.75, "isotope": "181Ta", "quadrupole_coupling_size_MHz": 596, "highest_NQR_line_MHz": 120}}}, "structure": {"cell": {"a": 2.834, "b": 5.485, "c": 7.135, "alpha": 77.86, "beta": 83.66, "gamma": 77.51}, "sites": [["Ti", "2i", 0.0512, 0.4211, 0.3293], ["Ti", "2i", 0.3815, 0.9, 0.3336], ["Ta", "2i", 0.2497, 0.7549, 0.986]], "relaxed_in": "r²SCAN", "starting_structure": "a calculated one from the Alexandria database"}, "ground_state": {"method": "r²SCAN", "program": "dft", "energy_above_hull_meV_per_atom": 71, "magnetic_order": "ferrimagnetic", "kind_of_order_is_decided_in_this_method": false}, "notes_on_the_results": {"notes": ["At Ta, a coarser mesh of k-points may change the gradient by up to a quarter, or by 0.04 × 10²¹ V/m² where it is small.", "The remaining notes are on the crystal's structure and ground state.", "DFT often gives a metal weak moments that the real one lacks, so this one's may not be real."]}, "run_times": {"this_property": ["r²SCAN single point with electric field gradients, 2 runs (6 atoms, spin-polarised): 2.6 min (1,760 k-points) and 4.6 min (4,050 k-points) on 16 vCPUs (Intel Xeon)."]}}